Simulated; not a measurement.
{"formula": "BP", "space_group": "P6_3mc", "property": "point defect", "of": {"defect": "interstitial Li"}, "method": {"name": "r²SCAN supercell at one k-point, searched from several starting structures in PBEsol, corrected for its size, and set against HSE06's band edges", "program": "VASP 6.6.1, with our DFT code for the band edges and the permittivity, and pydefect 0.10.1 for the correction", "known_error": "This sort of defect wasn't checked systematically, but donors' levels deeper than 0.1 eV were 0.4 eV from measured ones on average, and anion vacancies' 0.6 eV; formation energies were 0.5 eV off for Schottky and Frenkel pairs, nearly all in halides, and a like calculation of neutral oxygen vacancies was 0.8 eV off."}, "notes": ["Charges from +1 to −1 were calculated, in a supercell of 72 atoms whose images lie 9.6 Å apart. There, at one mean-value k-point, away from Γ, VASP relaxed eight defect structures with PBEsol, and then, with r²SCAN, the best at each charge that the defect held. A relaxation stops, often at its first step in the second functional, once it is predicted to gain under 4 meV more in the first or 8 meV in the second, and that gain is counted. One that runs out of steps may have up to 50 meV left. The size correction (after Kumagai and Oba) uses a static permittivity of 8.6 to 9.1 by axis.", "Only the nearest neighbours are listed, so longer bonds may be left out.", "The remaining notes are on the crystal's structure and ground state.", "A real form can lie above another if it is made at high pressure or temperature. DFT can also misrank two forms, as r²SCAN puts rutile above anatase, and hcp Co above bcc.", "The gap in r²SCAN is typically 20 to 30% too narrow, by our tests."], "structure": {"cell": {"a": 3.191, "c": 5.295}, "sites": [["B", "2b", "1/3", "2/3", 0], ["P", "2b", "1/3", "2/3", 0.3742]], "relaxed_in": "r²SCAN", "starting_structure": "a calculated one from the Materials Project"}, "values": {"host_band_gap_eV": 1.71, "stable_charges": [1, 0], "transition_levels": [{"charges": "+1/0", "above_valence_band_eV": 1.65, "below_conduction_band_eV": 0.06, "kind": "shallow donor"}], "formation_energy_with_fermi_level_at_valence_band_top_eV": {"+1": 1.39, "0": 3.04}, "formation_energy_with_fermi_level_in_mid_gap_eV": 2.25, "growth_for_these_energies": {"favours_the_defect": "most", "chemical_potentials_from_elements_at_0_K_eV": {"Li": -0.84}, "in_equilibrium_with": ["solid B₆P from the Materials Project", "solid Li₃P from the Materials Project"]}}, "ground_state": {"method": "r²SCAN", "program": "our DFT code", "energy_above_hull_meV_per_atom": 14, "magnetic_order": "none"}, "notes_on_the_results": {"notes": ["Aligned by the mean electrostatic potential, HSE06's valence-band top lies 0.38 eV below r²SCAN's, and its conduction-band bottom 0.11 eV above r²SCAN's, whose gap is 1.22 eV with the supercell's settings. Unless it is said below, a deep level stays put while those edges move, so its depth changes by that edge's shift.", "The level (+1/0) is shallow: no deeper state of its electron was found by a search that began in PBEsol, and a hydrogen-like model with a calculated band mass of 0.34 free-electron masses binds it by roughly 0.06 eV.", "At a charge of +1, it has 3 B at 2.06 Å and 6 P at 2.25 to 2.41 Å.", "From its element at 0 K, whatever else that would form, it costs 0.84 eV less.", "The remaining notes are on the crystal's structure and ground state.", "The crystal lies 14 meV per atom above another structure of this formula, a measured one (COD 9008835) in space group F-43m."]}, "run_times": {"this_property": ["Our DFT code, r²SCAN single point (4 atoms, 245 k-points): 3 s on 4 vCPUs (Intel Xeon 6975P-C).", "Our DFT code, HSE06 single point with band energies (4 atoms, 405 k-points, bands at 1 k-point): 20 s on 16 vCPUs (Intel Xeon).", "Our DFT code, r²SCAN single point with band energies (4 atoms, 486 k-points, bands at 4 k-points): 3 s on 4 vCPUs (Intel Xeon 6975P-C).", "Our DFT code, r²SCAN DFPT Γ-point phonons, permittivity and Born charges with their ground state (4 atoms, 405 k-points, further k-points of its own for the field's response): 23 s on 4 vCPUs (Intel Xeon).", "pydefect, finite-size charge corrections, 8 runs: 2 to 3 s each on 4 vCPUs (AMD EPYC), summing to 23 s.", "Its runs, timed or not, include those on the perfect crystal, and any on an element, but not those behind its hull of competing phases."]}}